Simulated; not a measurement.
{"formula": "C6H2O2N2Cl2", "space_group": "P-1", "property": "refractive index and optical absorption", "method": {"name": "r²SCAN+rVV10 by independent particles, moved to HSE06's gap, without excitons, local fields, phonons or spin–orbit coupling", "program": "dft", "known_error": "In our tests on three crystals of molecules or rare-gas atoms the refractive index was 6 to 9% too high, partly because their relaxed cells are denser than the measured ones."}, "notes": ["Local fields, which are strong in a molecule or a molecular ion, would lower the index most along its bonds, and can halve the birefringence, though they hardly changed a carbonate's.", "The onsets rest on HSE06's gap, which is too narrow in such crystals, and leave out excitons, which lower a real edge and so take back much of that error, or reverse it. In our two tests, that gap lay 0.3 and 0.4 eV above the measured edge of absorption.", "Coordinates of k are in the reciprocal axes of the conventional cell."], "caution": "The crystal's structure or ground state is in some doubt; see the notes after the results.", "values": {"refractive_index_at_long_wavelengths": 1.98, "electronic_permittivity": 3.91, "refractive_index_at_589_nm": 2.2, "refractive_index_at_589_nm_by_polarisation": {"at 32° from a": 1.52, "at 51° from c": 2.12, "at 39° from c": 2.77}, "birefringence_at_long_wavelengths": 0.815, "birefringence_at_589_nm": 1.251, "abbe_number": null, "onset_of_direct_absorption_at_1_per_μm_eV": 2.55, "onset_above_band_gap_eV": 0.06, "onset_of_direct_absorption_at_10_per_μm_eV": 2.61, "direct_absorption_at_589_nm_per_μm": 0, "efficiency_of_an_ideal_solar_cell_0.5_μm_thick_by_direct_absorption_percent": 9.4}, "structure": {"cell": {"a": 7.157, "b": 7.551, "c": 8.102, "alpha": 91.95, "beta": 110.02, "gamma": 115.98}, "sites": [["C", "2i", 0.0273, 0.2639, 0.3944], ["C", "2i", 0.0364, 0.2873, 0.0921], ["C", "2i", 0.1273, 0.3677, 0.2801], ["C", "2i", 0.1619, 0.9202, 0.6838], ["C", "2i", 0.1637, 0.9014, 0.9843], ["C", "2i", 0.2562, 0.0016, 0.8718], ["H", "2i", 0.2449, 1.0059, 0.602], ["H", "2i", 0.4068, 0.1473, 0.9265], ["O", "2i", 0.3313, 0.5699, 0.1434], ["O", "2i", 0.4527, 0.6774, 0.4491], ["N", "2i", 0.1594, 0.4081, 0.0126], ["N", "2i", 0.3115, 0.5456, 0.3165], ["Cl", "2i", 0.1357, 0.3653, 0.6197], ["Cl", "2i", 0.2828, 0.9959, 0.2121]], "relaxed_in": "r²SCAN+rVV10", "starting_structure": "a measured one from the Crystallography Open Database"}, "ground_state": {"method": "r²SCAN+rVV10", "program": "dft", "energy_above_hull_meV_per_atom": 544, "magnetic_order": "none"}, "notes_on_the_results": {"notes": ["Every transition is moved up by 0.65 eV, which makes the least direct gap 2.55 eV, as in HSE06. The band gap in HSE06 is 2.49 eV, and without phonons nothing is absorbed between the two.", "The transition across r²SCAN+rVV10's least direct gap, at a point near k = (−0.13, 0.55, 0.05), is weak: its Kane energy 2|p|²/m is 0.43 eV, as a mean over polarisations. The first transition at that point whose mean Kane energy is 1 eV or more lies 2.07 eV higher. But absorption is strong just above that gap, so the transition across the least direct gap doesn't describe the edge.", "Some polarisation reaches 1 per μm at 2.55 eV, and each has done so by 4.05 eV. But they don't all reach it at once until 4.22 eV.", "Up to 10 eV, the mean ε₂, smoothed by 0.1 eV, has peaks of 5.2 at 2.8 eV, 4.7 at 4.8 eV, 3.1 at 6.5 eV and 2.9 at 7.6 eV.", "The mean index rises by 0.6849 from 656 to 486 nm, for an Abbe number of 1.8, which doesn't count, since the crystal absorbs at or near those wavelengths.", "Sunlight (AM1.5G) offers 6.3 mA/cm² above the band gap of 2.49 eV, of which a film 500 nm thick on a mirror, with no reflection at its front, absorbs 4.7 by direct transitions. With only the radiative loss of a perfect absorber with that gap, a film's efficiency would be 9.4%.", "The remaining notes are on the crystal's structure and ground state.", "In our tests on crystals of molecules, so narrow a gap in r²SCAN+rVV10 was typically 25 to 40% narrower than HSE06's, which may itself be too narrow."]}, "run_times": {"this_property": ["HSE06 single point with band energies (28 atoms, 36 k-points, bands at 8 k-points): 80 s on 16 vCPUs (Intel Xeon).", "r²SCAN+rVV10 single point with independent-particle optics (28 atoms, 48 k-points, 142 bands, k·p interpolation between the k-points): 20 s on 16 vCPUs (AMD EPYC).", "r²SCAN+rVV10 single point with independent-particle optics (28 atoms, 48 k-points, 1 k-point for the optics, 39 empty bands): 27 s on 16 vCPUs (Intel Xeon).", "Together these used 34 vCPU-minutes."]}}